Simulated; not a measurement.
{"formula": "Ag2PbSiF8", "space_group": "P2/m", "property": "relaxed structure and formation energy", "method": {"name": "r²SCAN", "program": "dft", "known_error": "On oxides and halides in our tests, it missed measured formation enthalpies by 0.07 eV per atom and volumes by 1% on average. Its competing phases and elements may have used any of our builds. Put on one zero, their energies agreed within 0.13 meV per atom in nine of ten, but about one magnetic run in fifty ended in another state."}, "notes": ["A learned potential took the relaxation's first steps, and DFT finished it. No distortion of lower symmetry was looked for, except any that an order of spins or orbitals brings, so the crystal may be unstable against one.", "The values with spin–orbit coupling rest on a further run, with no atom moved. All the others leave it out. In our tests on four compounds of Pb, formation energies lay 0.12 eV per atom below measured enthalpies on average without the coupling, and 0.03 below with it.", "The hull is built from a list of measured and predicted phases of these elements, in the same method. Most of those were relaxed by a learned potential and then loosely by DFT, which in a few left the potential's cell as it was.", "In our tests the cohesive energies of 22 transition metals missed by 0.4 eV per atom on average, and a compound carries its elements' errors in proportion.", "Without spin–orbit coupling, which lowers free atoms of Tl, Pb, Bi and Po, the cohesive energy is too high.", "A label such as F1 counts that element's sites, in the structure's order.", "The formation energy is relative to fcc Ag, fcc Pb, diamond Si and F₂ molecules.", "Our list of phases has no other structure of this formula, so none was compared.", "r²SCAN puts Cu's and Ag's filled d levels too high, so such a compound's gap is typically 1 to 2 eV too narrow, and can close.", "With spin–orbit coupling a gap in r²SCAN is usually too narrow, so it needn't be nearer the real one than the gap without."], "values": {"formation_energy_eV_per_atom": -2.434, "energy_above_hull_meV_per_atom": 55, "cohesive_energy_eV_per_atom": 4.12, "band_gap_eV": 2.38, "gap_is_direct": false, "least_direct_gap_eV": 2.45, "density_g_per_cm3": 5.85, "volume_Å3_per_atom": 14.26, "magnetic_order": "none", "formation_energy_with_spin_orbit_eV_per_atom": -2.4, "band_gap_with_spin_orbit_eV": 2.15, "least_direct_gap_with_spin_orbit_eV": 2.21, "dimensions_of_bonding": 3, "is_polar": false, "nearest_neighbours_Å": {"Si–F": 1.68, "Ag–F": 2.36, "Pb–F": 2.49}, "neighbours": {"Ag": "6 F (2 at 2.36, 2 at 2.45 and 2 at 2.60 Å) [2 more F at 3.09 Å]", "Pb": "8 F (2 at 2.49 and 6 at 2.64 Å)", "Si": "6 F (2 at 1.68 and 4 at 1.71 Å) [SiF₆ octahedron]", "F1": "2 Ag at 2.36 Å and 2 Pb at 2.49 and 2.64 Å", "F2": "1 Si at 1.68 Å and 2 Ag at 2.45 Å", "F3": "1 Si at 1.71 Å, 1 Ag at 2.60 Å and 1 Pb at 2.64 Å"}, "shortest_distances_of_other_pairs_Å": {"Ag–Ag": 3.41, "Pb–Si": 3.6, "Ag–Si": 3.69, "Ag–Pb": 3.78}, "lowest_mixture_of_other_formulas": [{"formula": "PbSiF6", "space_group": "R-3m", "share_of_atoms": 0.667, "formation_energy_eV_per_atom": -3.155, "structure_is_from": "our own calculations"}, {"formula": "AgF", "space_group": "P6_3/mmc", "share_of_atoms": 0.333, "formation_energy_eV_per_atom": -1.159, "structure_is_from": "our own calculations"}], "energy_above_that_mixture_meV_per_atom": 55}, "structure": {"cell": {"a": 4.373, "b": 7.19, "c": 5.488, "beta": 97.59}, "sites": [["Ag", "2i", 0, 0.2631, 0], ["Pb", "1g", 0.5, 0, 0.5], ["Si", "1h", 0.5, 0.5, 0.5], ["F", "2m", -0.021, 0, 0.2547], ["F", "2n", 0.1654, 0.5, 0.3115], ["F", "4o", 0.3741, 0.3287, 0.678]], "relaxed_in": "r²SCAN", "before_relaxation": {"source": "a calculated one from the Alexandria database", "space_group": "P2/m", "cell": {"a": 4.506, "b": 7.241, "c": 5.656, "beta": 96.68}, "sites": [["Ag", "2i", 0, 0.263, 0], ["Pb", "1g", 0.5, 0, 0.5], ["Si", "1h", 0.5, 0.5, 0.5], ["F", "2m", 0.0094, 0, 0.2567], ["F", "2n", 0.1781, 0.5, 0.3095], ["F", "4o", 0.3671, 0.3276, 0.6717]]}}, "notes_on_the_results": {"notes": ["Through its 6 F, Ag shares edges with 2 Ag and 2 Pb, and corners with 2 Pb and 4 Si. Through its 8 F, Pb shares edges with 4 Ag, 2 Pb and 2 Si, and corners with 4 Ag. Through its 6 F, Si shares edges with 2 Pb, and corners with 8 Ag.", "The AgF in the mixture lies 20 meV per atom below a measured form, which is in space group Fm-3m (COD 9008598).", "No moments survive from a start with parallel spins.", "The band gap is indirect, from Γ to the zone-boundary point k = (0, 0, 0.5). The least direct gap lies at the zone-boundary point k = (0, 0, 0.5). Here k is in the reciprocal axes of the conventional cell."]}, "run_times": {"relaxation_and_ground_state": ["The learned potential PET-MAD, first guess at the structure, which DFT may not use (12 atoms): 11 s on 4 vCPUs (Intel Xeon).", "r²SCAN single point, 2 runs (12 atoms): 8 s (36 k-points) and 23 s (60 k-points, spin-polarised) on 4 vCPUs (Intel Xeon).", "r²SCAN relaxation (12 atoms, 60 k-points, 8 steps): 31 s on 4 vCPUs (Intel Xeon).", "r²SCAN relaxation (12 atoms, 224 k-points, 2 steps): 13 s on 16 vCPUs (Intel Xeon).", "r²SCAN single point with band energies (12 atoms, 60 k-points, bands at 128 k-points): 9 s on 16 vCPUs (Intel Xeon).", "r²SCAN single point with band energies (12 atoms, 60 k-points, bands at 10 k-points): 10 s on 4 vCPUs (Intel Xeon).", "r²SCAN+SOC single point with band energies, 2 runs (12 atoms, 36 k-points): 5 s (bands at 13 k-points) and 13 s (with a search for the band edges over many further k-points) on 16 vCPUs.", "Together these used 16 vCPU-minutes."]}}